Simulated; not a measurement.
{"formula": "BaAgAuSb2", "space_group": "P4/nmm", "property": "Mössbauer parameters", "of": {"nucleus": "197Au"}, "method": {"name": "r²SCAN+rVV10", "program": "dft", "known_error": "Those of linear gold(I) were 11 to 38% too small, and those of square-planar gold(III) up to 1.9 mm/s off, most of all where the measured one is near zero."}, "notes": ["Spin–orbit coupling is left out, which can move the gradients at and beside Au and Sb. In our tests it moved some heavy elements' by next to nothing, and Bi's in Bi₂Se₃ by over half."], "values": {"sites": {"Au": {"isomer_shift_mm_per_s": null, "quadrupole_splitting_mm_per_s": -1.27, "Vzz_1e21_V_per_m2": -12.0, "asymmetry": 0, "Vzz_axis": "along c (towards a neighbouring Sb)"}}}, "structure": {"origin_choice": 2, "cell": {"a": 4.833, "c": 11.386}, "sites": [["Ba", "2c", 0.25, 0.25, 0.2452], ["Ag", "2a", 0.75, 0.25, 0], ["Au", "2c", 0.25, 0.25, 0.6302], ["Sb", "2b", 0.75, 0.25, 0.5], ["Sb", "2c", 0.25, 0.25, 0.8674]], "relaxed_in": "r²SCAN+rVV10", "starting_structure": "a calculated one, made by putting other elements into a structure from the Materials Project or the Crystallography Open Database and relaxing it with the learned potential PET-OMat"}, "ground_state": {"method": "r²SCAN+rVV10", "program": "dft", "energy_above_hull_meV_per_atom": 0, "magnetic_order": "none"}, "notes_on_the_results": {"notes": ["The parameters are for atoms at rest. Velocities are for the γ ray of 77.3 keV. The splitting has the sign of eQVzz, for the ground level's tabulated quadrupole moment Q of +547 mb (Stone, IAEA, INDC(NDS)-0833, 2021).", "At Au the isomer shift comes out as +2.13 mm/s.", "By Löwdin's projections in the DFT code, Au's d orbitals hold 9.64 electrons, and dxy + dx²−y² − (dxz + dyz)/2 − dz² is −0.01, with z along the axis of Vzz. These counts move charge from anions to cations, so they compare only between sites with like neighbours, and to about 0.03 electron. A positive imbalance makes Vzz more positive, but uneven p orbitals, which aren't counted, often outweigh it.", "The isomer shift is against a source in Pt, from the density at the nucleus by a straight line that is fitted to the measured shifts of 12 sites. It misses those by nearly a fifth of their range, so the shift isn't given as a value.", "The remaining notes are on the crystal's structure and ground state.", "The crystal's relaxation began in space group P2_1/m with 10 atoms in the primitive cell, and ended within 0.03 Å of the higher symmetry of space group P4/nmm."]}, "run_times": {"this_property": ["r²SCAN+rVV10 single point with electric field gradients (10 atoms, 1,440 k-points): 52 s on 16 vCPUs (Intel Xeon).", "r²SCAN+rVV10 single point with electric field gradients on a coarser k-mesh as a check (10 atoms, 720 k-points): 2.6 min on 4 vCPUs (Intel Xeon).", "r²SCAN+rVV10 single point (10 atoms, 300 k-points): 22 s on 16 vCPUs (AMD EPYC).", "Together these used 30 vCPU-minutes."]}}